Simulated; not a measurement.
{"formula": "Ti3Ta4Nb4", "space_group": "C2/m", "property": "orbital make-up of the electronic states", "method": {"name": "r²SCAN, with Löwdin's projections of the states", "program": "our DFT code", "known_error": "In our tests on 61 crystals, our DFT code and VASP agreed within 0.05 eV on a centre and 1 point on a share nine times in ten, but another choice of orbitals often changes a share by 10 to 60% of itself, and typically moves a centre by 0.1 eV, or by 0.3 for an early metal's d and 0.7 for a metal's p."}, "notes": ["Our DFT code projects the states on free atoms' orbitals, made orthogonal by Löwdin's method, and our own script averages over energy, so counts and shares are approximate.", "A shell's centre is the mean energy of the middle 80% of its filled states, over all its element's atoms, and its marks are the means around their 10% and 90% points. Its count includes its share of the bonds, so a formally empty shell has one too.", "Energies are from the Fermi level, and states are counted down to −17 eV. A shell may have gaps between its marks, so its centre is a mean and needn't be a level. Weight in a distant band can pull a mark far out, and the centre too.", "Densities of states are of both spins, and are converged to about 5%, except beside narrow peaks and in dips. Those at the Fermi level are averaged over about 0.1 eV, so beside a steep edge they take in its tail.", "The rest of the states lies in shells that aren't named, such as most elements' outer s, or in no orbital, as between the atoms. Most metals' empty p shells aren't projected on, so their neighbours' counts and shares take in part of that weight.", "These states are calculated without spin–orbit coupling, which would split Ta 5d."], "structure": {"cell": {"a": 29.55, "b": 4.647, "c": 2.853, "beta": 93.62}, "sites": [["Ti", "2a", 0, 0, 0], ["Ti", "4i", 0.364, 0, 0.8769], ["Ta", "4i", 0.0909, 0, 0.6855], ["Ta", "4i", 0.2729, 0, 0.2068], ["Nb", "4i", 0.1816, 0, 0.4646], ["Nb", "4i", 0.4552, 0, 0.6114]], "relaxed_in": "r²SCAN", "starting_structure": "a calculated one from the Alexandria database"}, "values": {"filled_shells": {"Ti 3d": {"electrons_per_atom": 2.8, "centre_eV": -1.28, "lower_mark_eV": -3.0, "upper_mark_eV": -0.2}, "Ta 5d": {"electrons_per_atom": 4.0, "centre_eV": -1.66, "lower_mark_eV": -3.3, "upper_mark_eV": -0.3}, "Nb 4d": {"electrons_per_atom": 4.4, "centre_eV": -1.61, "lower_mark_eV": -3.3, "upper_mark_eV": -0.3}}, "states_at_the_fermi_level_per_eV_per_atom": 1.45, "mean_states_per_eV_per_atom_in_ranges_from_the_fermi_level": {"−1.5 to 0 eV": 1.57, "−0.3 to 0 eV": 1.45, "0 to 0.3 eV": 1.3, "0 to 1.5 eV": 0.79}, "shares_at_the_fermi_level_percent": {"Nb 4d": 29, "Ti 3d": 28, "Ta 5d": 27, "the rest": 16}, "states_at_the_fermi_level_per_eV_per_atom_of_its_element": {"Ti 3d": 1.51, "Ta 5d": 1.06, "Nb 4d": 1.17}}, "ground_state": {"method": "r²SCAN", "program": "our DFT code", "energy_above_hull_meV_per_atom": 31, "magnetic_order": "none"}, "notes_on_the_results": {"notes": ["Within 1.5 eV of the Fermi level the density of states, per eV and atom and averaged over about 0.1 eV, is highest (2.01) at −1.20 eV. It stays above half of that from −1.53 to +0.53 eV, which reaches beyond those 1.5 eV. Within 1.5 eV of the Fermi level it is lowest (0.37) at +1.15 eV."]}, "run_times": {"this_property": ["Our DFT code, r²SCAN single point with density of states (11 atoms, 768 k-points, 4,508-point k-mesh for the density of states): 1.8 min on 16 vCPUs (AMD EPYC)."]}}